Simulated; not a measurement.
{"formula": "MgBeSn2As4", "space_group": "I-4", "property": "point defect", "of": {"defect": "Al on Mg's site"}, "method": {"name": "HSE06 supercell at one k-point, with the atoms held where r²SCAN+rVV10 left them after a search in PBEsol, and corrected for its size", "program": "VASP 6.6.1, with our DFT code for the band gap and the permittivities, and pydefect 0.10.1 for the correction"}, "notes": ["Charges from +1 to −1 were calculated, in a supercell of 48 atoms whose images lie 10.9 Å apart. There, at one mean-value k-point, away from Γ, VASP relaxed eight defect structures with PBEsol, and then, with r²SCAN+rVV10, the best at each charge that the defect held. A relaxation stops, often at its first step in the second functional, once it is predicted to gain under 4 meV more in the first or 8 meV in the second, and that gain is counted. One that runs out of steps may have up to 50 meV left. The size correction (after Kumagai and Oba) uses a static permittivity of 13.0 to 13.3 by axis.", "Only the nearest neighbours are listed, so longer bonds may be left out.", "A shallow level's depth isn't the hybrid's own, since the model takes its mass and permittivity from the study in r²SCAN.", "The remaining notes are on the crystal's structure and ground state.", "With spin–orbit coupling a gap in r²SCAN+rVV10 is usually too narrow, so it needn't be nearer the real one than the gap without."], "caution": "Some of these results are doubtful; see the notes after them.", "values": {"host_band_gap_eV": 1.27, "stable_charges": [1, 0], "transition_levels": [{"charges": "+1/0", "above_valence_band_eV": 1.26, "below_conduction_band_eV": 0.01, "kind": "shallow donor"}]}, "structure": {"cell": {"a": 5.787, "c": 11.729}, "sites": [["Mg", "2a", 0, 0, 0], ["Be", "2c", 0, 0.5, 0.25], ["Sn", "2b", 0, 0, 0.5], ["Sn", "2d", 0, 0.5, 0.75], ["As", "8g", 0.2217, 0.273, 0.1341]], "relaxed_in": "r²SCAN+rVV10", "starting_structure": "a calculated one from the Open Quantum Materials Database"}, "ground_state": {"method": "r²SCAN+rVV10", "program": "our DFT code", "energy_above_hull_meV_per_atom": 23, "magnetic_order": "none"}, "notes_on_the_results": {"notes": ["VASP then ran HSE06 on three of the defect's structures and on the perfect cell, with the atoms held. Those are the states that were stable in r²SCAN or might become so, and the hybrid hasn't tested any other charge. The valence-band top is the perfect cell's highest level, moved by r²SCAN's step from its k-point to the true top, and the gap of 1.3 eV is HSE06's by our DFT code. These values leave out spin–orbit coupling, which narrows the ground state's gap by 0.10 eV.", "As the Fermi level rises through the gap, the defect's charge goes from +1 to 0. (+1/0) is shallow: no deeper state of its electron was found, and a hydrogen-like model with a calculated band mass of 0.13 free-electron masses binds it by roughly 0.01 eV. No negative state was found to be stable in the gap (though the crossing (+1/−1) lies only 0.26 eV inside the conduction band).", "Counting from the valence-band top, the study from r²SCAN+rVV10's energies, in the same gap, has (+1/0) shallow, about 0.01 eV from the conduction-band bottom by a hydrogen-like model.", "At a charge of +1, it has 4 As at 2.48 Å, where Mg had 4 As at 2.57 Å.", "At a charge of −1 the extra electrons spread widely from each of the search's usual starting structures that settled in PBEsol, whose conduction band lies too low. So three distorted starting structures were relaxed again at a k-point where that band lies 0.16 eV higher. None gave a settled structure with those electrons localised in the gap. A DX centre isn't ruled out.", "The remaining notes are on the crystal's structure and ground state.", "At its size, the gap in r²SCAN+rVV10 is typically 20 to 40% too narrow, by our tests, and can be under half the real one."], "on_the_method": {"known_error": "Twenty donors' levels were 0.13 eV from measured ones on average, but the eight deeper than 0.1 eV were 0.3 off and the worst 1.2."}}, "run_times": {"this_property": ["Our DFT code, r²SCAN single point, 2 runs (8 atoms): 7 s (200 k-points) and 8 s (4×4×4 k-mesh) on 4 vCPUs.", "Our DFT code, r²SCAN single point with band energies, 2 runs (8 atoms, 128 k-points): 10 s (bands at 8 k-points) and 16 s (bands at 97 k-points) on 4 vCPUs.", "Our DFT code, HSE06 single point with band energies (8 atoms, 75 k-points, bands at 2 k-points): 49 s on 16 vCPUs (AMD EPYC).", "Our DFT code, r²SCAN single point with band energies (8 atoms, 5×5×5 k-mesh, bands at 4 k-points): 8 s on 4 vCPUs (Intel Xeon 6975P-C).", "Our DFT code, r²SCAN DFPT Γ-point phonons, permittivity and Born charges with their ground state (8 atoms, 128 k-points, 9×9×9 k-mesh for the density and further k-points of its own for the field's response): 9.2 min on 4 vCPUs (Intel Xeon Platinum 8259CL).", "pydefect, finite-size charge corrections, 10 runs: 2 to 3 s each on 4 vCPUs (AMD EPYC), summing to 22 s.", "Its runs, timed or not, include those on the perfect crystal, and the semilocal search for the defect's structures."]}}